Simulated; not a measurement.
{"formula": "ZrTaS4", "space_group": "C2/m", "property": "Bader charges", "method": {"name": "r²SCAN+rVV10, with Bader's analysis of the density", "program": "our DFT code", "known_error": "In our tests on over 100 crystals, our DFT code's and VASP's mean charges of an element differed by 0.01 e in the median, and by about 0.3 e at most, in perchlorates, where our DFT code's match a calculation with all the electrons."}, "notes": ["A Bader charge is not an oxidation state: in a salt it's usually smaller, and in an alloy it also counts how the atoms share the space.", "Our own script averages the atoms' charges, and gives any maximum of the density on a bond between two like atoms of a non-metal or metalloid to those atoms.", "Electrons between the atoms, as in an electride, count as an atom's unless the density has a maximum there.", "The values leave out spin–orbit coupling."], "structure": {"cell": {"a": 13.25, "b": 3.495, "c": 6.097, "beta": 116.99}, "sites": [["Zr", "2a", 0, 0, 0], ["Ta", "2d", 0, 0.5, 0.5], ["S", "4i", 0.1255, 0, 0.7813], ["S", "4i", 0.3729, 0, 0.6953]], "relaxed_in": "r²SCAN+rVV10", "starting_structure": "a calculated one from the Alexandria database"}, "values": {"mean_charges_e": {"Zr": 2.08, "Ta": 2.05, "S": -1.03}, "mean_basin_volumes_Å3": {"Zr": 12.2, "Ta": 12.3, "S": 25.3}}, "ground_state": {"method": "r²SCAN+rVV10", "program": "our DFT code", "energy_above_hull_meV_per_atom": 43, "magnetic_order": "none"}, "run_times": {"this_property": ["Our DFT code, r²SCAN+rVV10 single point with Bader charges (6 atoms, 768 k-points): 9 s on 16 vCPUs (AMD EPYC)."]}}